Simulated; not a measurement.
{"formula": "Fe5Si", "space_group": "P-3m1", "property": "Bader charges", "method": {"name": "r²SCAN, with Bader's analysis of the density", "program": "our DFT code", "known_error": "In our tests on over 100 crystals, our DFT code's and VASP's mean charges of an element differed by 0.01 e in the median, and by about 0.3 e at most, in perchlorates, where our DFT code's match a calculation with all the electrons."}, "notes": ["Sites are numbered by element in the order of the structure's list, and are given only where an element's atoms differ by 0.05 e or more.", "A Bader charge is not an oxidation state: in a salt it's usually smaller, and in an alloy it also counts how the atoms share the space.", "Our own script averages the atoms' charges, and gives any maximum of the density on a bond between two like atoms of a non-metal or metalloid to those atoms.", "Electrons between the atoms, as in an electride, count as an atom's unless the density has a maximum there.", "The remaining notes are on the crystal's structure and ground state.", "r²SCAN puts the magnetic metals Cr, Fe and Co too low in energy beside many of their compounds, so one that has been made can seem unstable, most of all where that element is among its competing phases.", "r²SCAN can give a metal moments that are too large, or that the real one lacks, and can choose the wrong order."], "values": {"mean_charges_e": {"Fe": 0.06, "Si": -0.29}, "charges_of_unlike_sites_e": {"Fe1": 0.08, "Fe2": 0.1, "Fe3": 0.01}, "mean_basin_volumes_Å3": {"Fe": 11.1, "Si": 13.4}}, "structure": {"cell": {"a": 4.006, "c": 4.949}, "sites": [["Fe", "1a", 0, 0, 0], ["Fe", "2d", "1/3", "2/3", 0.1762], ["Fe", "2d", "1/3", "2/3", 0.6751], ["Si", "1b", 0, 0, 0.5]], "relaxed_in": "r²SCAN", "starting_structure": "a calculated one from the Alexandria database"}, "ground_state": {"method": "r²SCAN", "program": "our DFT code", "energy_above_hull_meV_per_atom": 1, "magnetic_order": "ferromagnetic"}, "run_times": {"this_property": ["Our DFT code, r²SCAN single point with Bader charges (6 atoms, 1,152 k-points, spin-polarised): 50 s on 4 vCPUs (AMD EPYC)."]}}